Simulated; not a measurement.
{"formula": "Co2VGa", "space_group": "P4/mmm", "property": "relaxed structure and formation energy", "method": {"name": "r²SCAN", "program": "dft", "known_error": "On magnetic metals in our tests, it missed measured formation enthalpies by 0.08 eV per atom and volumes by 2% on average. Its competing phases and elements may have used any of our builds. Put on one zero, their energies agreed within 0.13 meV per atom in nine of ten, but about one magnetic run in fifty ended in another state."}, "notes": ["A learned potential took the relaxation's first steps, and DFT finished it. No distortion of lower symmetry was looked for, except any that an order of spins or orbitals brings, so the crystal may be unstable against one.", "The hull is built from a list of measured and predicted phases of these elements, in the same method. Most of those were relaxed by a learned potential and then loosely by DFT, which in a few left the potential's cell as it was.", "In our tests the cohesive energies of 22 transition metals missed by 0.4 eV per atom on average, and a compound carries its elements' errors in proportion.", "The states at the Fermi level are averaged over about 0.1 eV.", "r²SCAN puts the magnetic metals Cr, Fe and Co too low in energy beside many of their compounds, so one that has been made can seem unstable, most of all where that element is among its competing phases. In our tests, the formation energies of CoSb, Co₂P, Zr₂Co, HfCo₂, FeGe, FeSi and Cr₃Si lay about 0.1 to 0.2 eV per atom above measured ones, but those of Pt's alloys with Cr or Fe (CrPt₃, FePt, FePt₃ and Fe₃Pt) lay about as far below.", "r²SCAN can give a metal moments that are too large, or that the real one lacks, and can choose the wrong order."], "caution": "Some of these results are doubtful; see the notes after them.", "structure": {"cell": {"a": 2.894, "c": 5.663}, "sites": [["Co", "2g", 0, 0, 0.2394], ["V", "1c", 0.5, 0.5, 0], ["Ga", "1d", 0.5, 0.5, 0.5]], "relaxed_in": "r²SCAN", "before_relaxation": {"source": "a calculated one from the Open Quantum Materials Database", "space_group": "P4/mmm", "cell": {"a": 2.679, "c": 6.555}, "sites": [["Co", "2g", 0, 0, 0.2485], ["V", "1c", 0.5, 0.5, 0], ["Ga", "1d", 0.5, 0.5, 0.5]]}}, "values": {"formation_energy_eV_per_atom": -0.226, "energy_above_hull_meV_per_atom": 93, "cohesive_energy_eV_per_atom": 4.47, "band_gap_eV": 0.0, "states_at_fermi_level_per_eV_per_atom": 0.48, "unenhanced_sommerfeld_coefficient_mJ_per_K2_per_mol_of_atoms": 1.13, "density_g_per_cm3": 8.35, "volume_Å3_per_atom": 11.86, "magnetic_order": "ferromagnetic", "kind_of_order_is_decided_in_this_method": true, "net_moment_μB_per_formula_unit": 2.18, "dimensions_of_bonding": 3, "is_polar": false, "nearest_neighbours_Å": {"Co–V": 2.45, "Co–Ga": 2.52}, "neighbours": {"Co": "4 V at 2.45 Å, 4 Ga at 2.52 Å and 6 Co (1 at 2.71, 4 at 2.89 and 1 at 2.95 Å)", "V": "8 Co at 2.45 Å, 2 Ga at 2.83 Å and 4 V at 2.89 Å", "Ga": "8 Co at 2.52 Å, 2 V at 2.83 Å and 4 Ga at 2.89 Å"}, "lowest_mixture_of_other_formulas": [{"formula": "VCo4Ga3", "space_group": "I4/mmm", "share_of_atoms": 0.667, "formation_energy_eV_per_atom": -0.248, "structure_is_from": "Alexandria"}, {"formula": "VCo", "space_group": "Pm-3m", "share_of_atoms": 0.333, "formation_energy_eV_per_atom": -0.155, "structure_is_from": "the Materials Project"}], "energy_above_that_mixture_meV_per_atom": -9}, "measured": ["Measured on Co2VGa (Fm-3m): formation enthalpy -113.6 kJ/mol (powder, 298 K, high-temperature direct synthesis calorimetry).", "Measured on Co2VGa (Fm-3m): formation enthalpy -0.2943 eV/atom (powder, 298 K, high-temperature direct synthesis calorimetry).", "Measured on Co2VGa (Fm-3m): saturation moment per atom 0.487 μB (at 4.2 or 5 K).", "Measured on Co2VGa (L2_1 Heusler, Fm-3m): saturation moment per atom 0.48 μB.", "Measured on Co2VGa (Fm-3m): saturation moment per atom 0.48 μB.", "Measured on VGaCo2 (Fm-3m): volume 12.08 Å³/atom (diffraction)."], "notes_on_the_results": {"notes": ["The crystal's relaxation moved far from the starting structure.", "The formation energy is relative to ferromagnetic fcc Co (lower in r²SCAN than its usual form), bcc V and α-Ga.", "The crystal lies 93 meV per atom above another structure of this formula, a measured one (COD 1524871) in space group Fm-3m. That structure has a formation energy of −0.318 eV per atom and 11.7 Å³ per atom, and is listed with 4 atoms in its primitive cell. On its own mesh of k-points, that structure's gap is zero in r²SCAN."]}, "run_times": {"relaxation_and_ground_state": ["The learned potential PET-OMat, first guess at the structure, which DFT may not use (4 atoms): 7 s on 4 vCPUs (AMD EPYC).", "r²SCAN single point, 26 runs: from 5 s (4 atoms, 968 k-points, light settings) to 28 s (8 atoms, 500 k-points, spin-polarised, light settings) on 4 vCPUs (Intel Xeon), summing to 6.0 min.", "r²SCAN single point, 9 runs (spin-polarised): from 7 s (16 atoms, 256 k-points, light settings) to 53 s (16 atoms, 288 k-points, light settings) on 16 vCPUs, summing to 3.5 min.", "r²SCAN relaxation, 2 runs (4 atoms, spin-polarised): 16 s (810 k-points, 5 steps) and 23 s (768 k-points, 6 steps) on 4 vCPUs (Intel Xeon).", "r²SCAN relaxation, 6 runs (spin-polarised): from 8 s (4 atoms, 4,536 k-points, 4 steps) to 2.0 min (16 atoms, 225 k-points, 8 steps) on 16 vCPUs, summing to 3.4 min.", "r²SCAN single point, 2 runs (8 atoms, spin-polarised, light settings): 56 s (486 k-points) and 57 s (512 k-points) on 4 vCPUs (Intel Xeon).", "r²SCAN single point with band energies (4 atoms, 4,536 k-points, bands at 369 k-points, spin-polarised): 17 s on 16 vCPUs (Intel Xeon).", "Together these used 2.5 vCPU-hours."]}}